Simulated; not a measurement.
{"formula": "Y6Ir5Ga7", "space_group": "P6_3/mcm", "property": "relaxed structure and formation energy", "method": {"name": "r²SCAN", "program": "dft", "known_error": "On alloys and other crystals with few anions or none in our tests, it missed measured formation enthalpies by 0.05 eV per atom and volumes by 1.5% on average. Its competing phases and elements may have used any of our builds. Put on one zero, their energies agreed within 0.13 meV per atom in nine of ten, but about one magnetic run in fifty ended in another state."}, "notes": ["A learned potential took the relaxation's first steps, and DFT finished it. No distortion of lower symmetry was looked for, except any that an order of spins or orbitals brings, so the crystal may be unstable against one.", "The values with spin–orbit coupling rest on a further run, with no atom moved. All the others leave it out.", "The hull is built from a list of measured and predicted phases of these elements, in the same method. Most of those were relaxed by a learned potential and then loosely by DFT, which in a few left the potential's cell as it was.", "In our tests the cohesive energies of 22 transition metals missed by 0.4 eV per atom on average, and a compound carries its elements' errors in proportion.", "The states at the Fermi level are averaged over about 0.1 eV.", "A label such as Ir1 counts that element's sites, in the structure's order.", "The formation energy is relative to hcp Y (ferromagnetic in r²SCAN, unlike the real metal; the moments lower that metal by about 40 meV per Y atom), fcc Ir and α-Ga.", "Our list of phases has no other structure of this formula, so none was compared."], "values": {"formation_energy_eV_per_atom": -0.925, "energy_above_hull_meV_per_atom": 0, "cohesive_energy_eV_per_atom": 5.38, "band_gap_eV": 0.0, "states_at_fermi_level_per_eV_per_atom": 0.49, "unenhanced_sommerfeld_coefficient_mJ_per_K2_per_mol_of_atoms": 1.17, "density_g_per_cm3": 10.09, "volume_Å3_per_atom": 18.13, "magnetic_order": "none", "formation_energy_with_spin_orbit_eV_per_atom": -0.923, "band_gap_with_spin_orbit_eV": 0.0, "states_at_fermi_level_with_spin_orbit_per_eV_per_atom": 0.46, "dimensions_of_bonding": 3, "is_polar": false, "nearest_neighbours_Å": {"Ir–Ga": 2.65, "Y–Ir": 2.98}, "neighbours": {"Y": "5 Ir (1 at 2.98, 2 at 3.14 and 2 at 3.20 Å), 7 Ga at 3.04 to 3.25 Å and 4 Y (2 at 3.22, 1 at 3.30 and 1 at 3.39 Å)", "Ir1": "6 Ga at 2.65 Å and 6 Y at 3.20 Å [icosahedron]", "Ir2": "4 Ga (2 at 2.65 and 2 at 2.67 Å), 2 Ir at 2.80 Å and 6 Y (2 at 2.98 and 4 at 3.14 Å) [icosahedron]", "Ga1": "6 Ir at 2.67 Å and 6 Y at 3.12 Å [icosahedron]", "Ga2": "3 Ir at 2.65 Å, 3 Ga (1 at 2.73 and 2 at 2.74 Å) and 6 Y (2 at 3.04, 2 at 3.15 and 2 at 3.25 Å) [icosahedron]"}, "lowest_mixture_of_other_formulas": [{"formula": "YIrGa", "space_group": "Pnma", "share_of_atoms": 0.75, "formation_energy_eV_per_atom": -0.944, "structure_is_from": "the Materials Project"}, {"formula": "Y3IrGa5", "space_group": "P-62m", "share_of_atoms": 0.25, "formation_energy_eV_per_atom": -0.837, "structure_is_by_analogy": true}], "energy_above_that_mixture_meV_per_atom": -7}, "structure": {"cell": {"a": 9.418, "c": 8.498}, "sites": [["Y", "12k", 0.3272, 0, 0.0556], ["Ir", "4d", "1/3", "2/3", 0], ["Ir", "6g", 0.8284, 0, 0.25], ["Ga", "2b", 0, 0, 0], ["Ga", "12j", 0.1676, 0.6707, 0.25]], "relaxed_in": "r²SCAN", "before_relaxation": {"source": "a guess, made by putting other elements into another crystal's structure, and relaxing or resizing it with learned potentials", "space_group": "P6_3/mcm", "cell": {"a": 9.385, "c": 8.552}, "sites": [["Y", "12k", 0.3271, 0, 0.0554], ["Ir", "4d", "1/3", "2/3", 0], ["Ir", "6g", 0.8281, 0, 0.25], ["Ga", "2b", 0, 0, 0], ["Ga", "12j", 0.1679, 0.6707, 0.25]]}}, "notes_on_the_results": {"notes": ["The relaxed crystal is itself among the listed phases, one built by analogy with a form of Sc₆Ir₅Ga₇.", "No lower state came from starting with parallel or opposed spins."]}, "run_times": {"relaxation_and_ground_state": ["The learned potential PET-MAD, first guess at the structure, which DFT may not use (36 atoms): 21 s on 4 vCPUs (AMD EPYC).", "r²SCAN single point, 13 runs: from 13 s (36 atoms, 80 k-points, spin-polarised, light settings) to 3.3 min (72 atoms, 48 k-points, spin-polarised, light settings) on 16 vCPUs, summing to 9.8 min.", "r²SCAN relaxation (36 atoms, 80 k-points, 5 steps): 61 s on 16 vCPUs (Intel Xeon).", "r²SCAN single point with band energies (36 atoms, 5×5×5 k-mesh, bands at 60 k-points): 46 s on 16 vCPUs (Intel Xeon).", "r²SCAN single point with density of states (36 atoms, 36 k-points, 288-point k-mesh for the density of states): 42 s on 16 vCPUs (Intel Xeon).", "r²SCAN+SOC single point with density of states (36 atoms, 36 k-points, 288-point k-mesh for the density of states): 91 s on 16 vCPUs (Intel Xeon).", "Together these used 3.7 vCPU-hours."]}}